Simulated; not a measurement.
{"fragment": "CHCCHCH(C)O", "formula": "C5H3O", "face": "Mo(111)", "about": "Part of a network of reactions for the thermal atomic layer deposition of Mo on itself. The slab was cut from the crystal at rev-vdW-DF2's lattice (a = 3.149 Å), and is 9.7 Å thick, with its lowest 50% of atoms held. In rev-vdW-DF2 its surface energy is 8% above that of the lowest face that was tried, (110). In rev-vdW-DF2's tests of this slab with Cl, CO and an adatom, a finer k-mesh than the energies' moved an energy of adsorption by up to 0.03 eV (1.5%), a wider cell (where the site was the same) by 0.010 eV (0.6%), and more held layers by 0.06 eV (3.7%), where the percentages are of those energies' mean size.", "method": "Plane-wave PAW DFT. rev-vdW-DF2 made the structures and vibrations, from starts that learned potentials proposed, and r²SCAN+rVV10, optB88-vdW and RPBE are single points on those structures. optB88-vdW is close kin to rev-vdW-DF2, so their agreement shows little, and RPBE has no dispersion, so it binds large fragments too weakly. A star marks what is adsorbed. Each fragment is alone in its cell on a clean face, where a film that grows is crowded and rough. Energies are electronic, with no zero-point energy unless they say so. The slab is Mo84, with its lowest 42 atoms held, in a cell of 1.20 nm² by 25 Å, with a dipole correction. Its k-mesh is 2×2 shifted for structures and 3×3 shifted for energies, which are extrapolated from a Gaussian smearing of 0.2 eV. Each energy had a search for lower electronic states. rev-vdW-DF2's also tested for a magnet, and the other methods have spin only where it found one. Free molecules and solids were relaxed in rev-vdW-DF2 too, in cells and meshes of their own, and each method has one cutoff for them and the slab. Atoms count as bonded within 1.22 times the sum of their covalent radii plus 0.1 Å, and hollows of different stacking aren't told apart. Wavenumbers are with the slab held still, so by the reduced mass the stretch of a bond to one of its atoms is too low, by up to about half where that atom is much the lighter.", "search": "The learned potential PET-MAD relaxed 112 starts, which were made by docking it at random sites. It then tried 96 changes to the lowest. Another learned potential relaxed 144 more starts. DFT relaxed 5 of the proposed structures.", "known_errors": ["Against 9 binding energies of H, O and small molecules on Ru, Rh and Ir, derived from measurements, the mean absolute error was 0.33 eV (29% of the mean size) in rev-vdW-DF2, 0.49 (43%) in r²SCAN+rVV10, 0.33 (29%) in optB88-vdW and 0.29 (25%) in RPBE. In rev-vdW-DF2, all of them were too strong. RPBE's error is mostly that of NH₃ and two alkanes, which it binds too weakly or not at all. In rev-vdW-DF2, 7 differences between them of over 0.2 eV (0.61 on average) were 25% off, and 100% had the right sign. So rev-vdW-DF2 missed our pass mark (0.2 eV and 25%, with differences under 50% off and 85% right in sign). Trends between faces are barely tested. No measured case had a halogen, a precursor or a large ligand, or was on Mo or a compound.", "A random 75 early fragments were searched again, about three times as hard and from another seed. In rev-vdW-DF2 that found a state over 0.1 eV lower (3% of a mean formation energy) in 6 of them, by at most 0.8 eV. The larger ones among them had had about 50 to 65 starts on PET-MAD, where later ones have 112."], "first_starts_that_became_something_else_on_PET-MAD": {"CHCCHC(C)O* + H*": 14, "CHCCHCHO* + C*": 6, "CHCCHCHCO*": 4, "CHCCHCCHO*": 3, "others": 16}, "formation_energy_eV": {"reaction": "5 CH4(g) + H2O(g) → CHCCHCH(C)O* + 9.5 H2(g)", "rev-vdW-DF2": 4.07, "r²SCAN+rVV10": 4.64, "optB88-vdW": 4.17, "RPBE": 6.27, "range": "2.20 eV, 46% of their mean size (0.57 eV without RPBE)", "signs": "agree"}, "in_rev-vdW-DF2": {"bonded": "C to 4 Mo; C to 1 Mo (×2); O to 2 Mo; C to 3 Mo (×2)", "bonds_to_the_slab_Å": {"C1–Mo(s)": [2.11, 2.17, 2.22, 2.23], "C2–Mo(s)": [2.62], "O4–Mo(s)": [2.08, 2.18], "C5–Mo(s)": [2.25], "C7–Mo(s)": [2.17, 2.41, 2.52], "C8–Mo(s)": [2.23, 2.26, 2.68]}, "own_bonds_Å": {"C1–C2": 1.54, "C2–H3": 1.11, "C2–O4": 1.48, "C2–C5": 1.5, "C5–H6": 1.1, "C5–C7": 1.44, "C7–C8": 1.42, "C8–H9": 1.11}, "bader_charge_e": -2.71, "bader_charges_e": {"C1": -0.97, "C2": 0.43, "H3": 0.02, "O4": -1.04, "C5": -0.2, "H6": 0.02, "C7": -0.45, "C8": -0.56, "H9": 0.03}, "work_function_eV": {"clean": 4.27, "with_it": 4.21}, "d_band_centre_of_the_bonded_atoms_when_clean_eV": -0.16, "largest_move_of_a_slab_atom_Å": 0.28, "wavenumbers_cm-1": "167 214 263 306 340 372 395 437 446 500 533 566 622 671 786 789 890 952 1042 1080 1189 1211 1240 1339 2865 2870 2946", "poses_and_their_eV_above_it_on_the_structures_mesh": [["C to 4 Mo; C to 1 Mo (×2); O to 2 Mo; C to 3 Mo (×2)", 0.0], ["C to 4 Mo; C to 1 Mo (×2); O to 2 Mo; C to 2 Mo (×2)", 0.13], ["C to 4 Mo; O to 2 Mo; C to 1 Mo; C to 3 Mo (×2)", 0.16], ["C to 4 Mo; O to 2 Mo; C to 2 Mo (×3)", 0.36]], "structure_Å": "C1 0.00 0.00 0.48; C2 0.94 0.33 1.65; H3 0.36 0.51 2.58; O4 1.58 1.62 1.33; C5 1.97 -0.74 1.83; H6 2.58 -0.66 2.75; C7 1.68 -2.05 1.29; C8 2.59 -3.13 1.28; H9 3.54 -3.06 1.85; Mo(s) 0.96 -0.20 -1.52; Mo(s) -1.74 0.27 -0.68; Mo(s) 0.04 2.19 0.05; Mo(s) -0.55 -2.07 0.12; Mo(s) 2.65 1.70 -0.57; Mo(s) 3.42 -0.87 0.11; Mo(s) 1.78 -2.74 -0.76; Mo(s) 2.60 -5.05 0.08"}, "doubts": ["Some of these results are doubtful; see the notes after them."], "notes_on_the_results": {"doubts": ["In DFT 1 of its 5 starts didn't stay whole, and the lowest of those became CHCCHCHO* + C*, so this minimum may be a high and short-lived one, whose energy is no guide to how strongly the face binds it."]}, "run_times": ["a search for a fragment's poses with the learned potential PET-MAD (93 atoms): 704 s on 16 vCPUs (Intel Xeon).", "relaxations with a learned potential, and not DFT (93 atoms): 27 s on one shared H100.", "rev-vdW-DF2 relaxation of a slab, 6 runs (84 to 93 atoms): 71 to 449 s each on 16 vCPUs (AMD EPYC, Intel Xeon).", "rev-vdW-DF2 single point on a slab, with a search for lower electronic states, 3 runs (84 to 93 atoms): 55 to 929 s each on 16 vCPUs (AMD EPYC, Intel Xeon).", "r²SCAN+rVV10 single point on a slab, with a search for lower electronic states, 2 runs (84 to 93 atoms): 183 to 214 s each on 16 vCPUs (AMD EPYC).", "optB88-vdW single point on a slab, with a search for lower electronic states, 2 runs (84 to 93 atoms): 81 to 119 s each on 16 vCPUs (AMD EPYC, Intel Xeon).", "RPBE single point on a slab, with a search for lower electronic states, 2 runs (84 to 93 atoms): 82 to 168 s each on 16 vCPUs (AMD EPYC, Intel Xeon).", "rev-vdW-DF2 force constants of an adsorbate by finite differences in the DFT code, 2 runs (93 atoms): 465 to 953 s each on 16 vCPUs (AMD EPYC)."]}